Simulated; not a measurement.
{"formula": "Ba2RhIr3O12", "space_group": "C2", "property": "relaxed structure and formation energy", "method": {"name": "r²SCAN", "program": "Our DFT code, and our DFT code for spin–orbit coupling, in r²SCAN's locally collinear form", "known_error": "On oxides and halides in our tests, it missed measured formation enthalpies by 0.07 eV per atom and volumes by 1% on average. Its competing phases and elements may have used any of our builds. Put on one zero, their energies agreed within 0.13 meV per atom in nine of ten, but about one magnetic run in fifty ended in another state."}, "notes": ["A learned potential took the relaxation's first steps, and DFT finished it. No distortion of lower symmetry was looked for, except any that an order of spins or orbitals brings, so the crystal may be unstable against one.", "The values with spin–orbit coupling rest on a further run, with no atom moved and the spins started along c. All the others leave it out. In our tests on six compounds, our DFT code and VASP differed by 0.01 eV per atom on average in the coupling's effect on the formation energy.", "The hull is built from a list of measured and predicted phases of these elements, in the same method. Most of those were relaxed by a learned potential and then loosely by DFT, which in a few left the potential's cell as it was.", "In our tests the cohesive energies of 22 transition metals missed by 0.4 eV per atom on average, and a compound carries its elements' errors in proportion.", "The states at the Fermi level are averaged over about 0.1 eV.", "A label such as Ir1 counts that element's sites, in the structure's order.", "The formation energy is relative to bcc Ba, fcc Rh, fcc Ir and O₂ molecules.", "Our list of phases has no other structure of this formula, so none was compared.", "Without a U, r²SCAN can turn an insulating oxide or halide with moments into a metal.", "The magnetic orders were compared without spin–orbit coupling, which is strong on Ir, and can change which is lowest.", "r²SCAN can give a metal moments that are too large, or that the real one lacks, and can choose the wrong order."], "structure": {"cell": {"a": 12.067, "b": 7.084, "c": 7.025, "beta": 124.74}, "sites": [["Ba", "4c", 0.1166, 0, 0.3693], ["Rh", "2a", 0, 0.4435, 0], ["Ir", "2b", 0, 0.4495, 0.5], ["Ir", "4c", 0.2478, 0.6932, 0.0003], ["O", "4c", 0.0868, 0.4311, 0.3472], ["O", "4c", 0.1048, 0.6653, 0.6817], ["O", "4c", 0.1085, 0.224, 0.678], ["O", "4c", 0.1338, 0.246, 0.0939], ["O", "4c", 0.1381, 0.6363, 0.1082], ["O", "4c", 0.1787, 0.9441, 0.973]], "relaxed_in": "r²SCAN", "before_relaxation": {"source": "a calculated one from the Alexandria database", "space_group": "R-3m", "cell": {"a": 7.184, "c": 17.189}, "sites": [["Ba", "6c", 0, 0, 0.3784], ["Rh", "3a", 0, 0, 0], ["Ir", "9d", 0.5, 0, 0.5], ["O", "18h", 0.1383, 0.8617, 0.1887], ["O", "18h", 0.1403, 0.8597, 0.9436]]}}, "values": {"formation_energy_eV_per_atom": -1.37, "energy_above_hull_meV_per_atom": 60, "cohesive_energy_eV_per_atom": 4.98, "band_gap_eV": 0.0, "states_at_fermi_level_per_eV_per_atom": 0.49, "unenhanced_sommerfeld_coefficient_mJ_per_K2_per_mol_of_atoms": 1.16, "density_g_per_cm3": 7.71, "volume_Å3_per_atom": 13.71, "magnetic_order": "antiferromagnetic", "net_moment_μB_per_formula_unit": 0.0, "formation_energy_with_spin_orbit_eV_per_atom": -1.395, "band_gap_with_spin_orbit_eV": 0.0, "dimensions_of_bonding": 3, "is_polar": true, "nearest_neighbours_Å": {"Ir–O": 1.88, "Rh–O": 1.94, "Ba–O": 2.7}, "neighbours": {"Ba": "12 O at 2.70 to 3.43 Å [2 more O at 3.69 to 3.76 Å]", "Rh": "6 O (2 at 1.94, 2 at 1.95 and 2 at 2.04 Å) [RhO₆ octahedron, angles 79 to 104°]", "Ir1 and Ir2": "6 O at 1.88 to 1.99 Å [IrO₆ octahedron, angles 73 to 106°]", "O1 and O5": "1 Ir at 1.88 to 1.91 Å, 1 Rh at 1.94 to 2.04 Å (Ir–O–Rh 127 to 129°) and 2 Ba at 2.98 to 3.28 Å", "O2 and O6": "2 Ir at 1.90 to 1.94 Å (132 to 133° apart) and 2 Ba at 2.98 to 3.43 Å", "O3": "2 Ir at 1.92 and 1.99 Å (131° apart) and 2 Ba at 2.73 and 3.00 Å", "O4": "1 Ir at 1.92 Å, 1 Rh at 1.95 Å (Ir–O–Rh 131°) and 1 Ba at 2.70 Å"}, "shortest_distances_of_other_pairs_Å": {"Rh–Ir": 3.47, "Ir–Ir": 3.51, "Ba–Rh": 3.8, "Ba–Ir": 3.8}, "lowest_mixture_of_other_formulas": [{"formula": "Ba4Ir6O19", "space_group": "I23", "share_of_atoms": 0.564, "formation_energy_eV_per_atom": -1.574, "structure_is_by_analogy": true}, {"formula": "Rh2IrO6", "space_group": "P4_2/mnm", "share_of_atoms": 0.25, "formation_energy_eV_per_atom": -0.979, "structure_is_by_analogy": true}, {"formula": "Ba3Ir2O9", "space_group": "R-3c", "share_of_atoms": 0.156, "formation_energy_eV_per_atom": -1.912, "structure_is_from": "Alexandria"}, {"formula": "O2", "space_group": "C2/m", "share_of_atoms": 0.031, "formation_energy_eV_per_atom": -0.028, "structure_is_from": "the Materials Project"}], "energy_above_that_mixture_meV_per_atom": 60}, "notes_on_the_results": {"notes": ["The crystal's relaxation began in space group R-3m with 18 atoms in the primitive cell, and didn't keep that symmetry.", "Through its 12 O, Ba shares faces with 2 Ba, 1 Rh and 2 Ir, edges with 2 Ba, 1 Rh and 5 Ir, and corners with 1 Rh and 2 Ir. Through its 6 O, Rh shares faces with 2 Ba, edges with 2 Ba, and corners with 2 Ba and 6 Ir. Through its 6 O, Ir1 shares faces with 2 Ba, edges with 2 Ba, and corners with 2 Ba, 2 Rh and 4 Ir (Ir–O–Ir 131 to 132°). Through its 6 O, Ir2 shares a face with 1 Ba, edges with 4 Ba, and corners with 1 Ba, 2 Rh and 4 Ir (Ir–O–Ir 131 to 133°).", "Its states at the Fermi level have no value with spin–orbit coupling, since the ground state and the further runs with it and without it don't all have the same net moment, which may or may not be the coupling's doing.", "With the coupling, single spins ended up to 110° from their starting order and axis, so its changes include that.", "With spin–orbit coupling, Ir's spin density can point many ways within each atom, and r²SCAN has no unique form for that. The run with it takes the locally collinear form, which follows the spin's direction at each point. The gap and Ir's spin can depend strongly on that choice, and on the code. The projected form, which is our DFT code's default and takes only the spin along one axis, tends to give narrower gaps, and the multicollinear form wider ones. None is known to be the most accurate. We haven't tested this form's energies or densities of states against another code."]}, "run_times": {"relaxation_and_ground_state": ["The learned potential PET-MAD, first guess at the structure, which DFT may not use (18 atoms): 10 s on 4 vCPUs (AMD EPYC).", "Our DFT code, r²SCAN single point, 6 runs (18 atoms): from 17 s (5×5×5 k-mesh, light settings) to 85 s (50 k-points, spin-polarised) on 4 vCPUs (Intel Xeon), summing to 3.8 min.", "Our DFT code, r²SCAN single point, 14 runs: from 15 s (18 atoms, 7×7×7 k-mesh) to 2.6 min (36 atoms, 216 k-points, spin-polarised) on 16 vCPUs (Intel Xeon), summing to 11 min.", "Our DFT code, r²SCAN relaxation, 6 runs: from 54 s (18 atoms, 196 k-points, spin-polarised, 8 steps) to 5.7 min (36 atoms, 90 k-points, spin-polarised, 15 steps) on 16 vCPUs, summing to 14 min.", "Our DFT code, r²SCAN single point with band energies (36 atoms, 216 k-points, bands at 160 k-points, spin-polarised): 7.8 min on 16 vCPUs (Intel Xeon).", "Our DFT code, r²SCAN single point (36 atoms, 40 k-points, with the density of states on a finer mesh, spin-polarised): 3.9 min on 16 vCPUs (Intel Xeon).", "Our DFT code, r²SCAN+SOC single point (36 atoms, 40 k-points, with the density of states on a finer mesh): 2.3 h on 16 vCPUs (Intel Xeon).", "Together these used 48 vCPU-hours."]}}